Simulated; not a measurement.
{"formula": "YPd5Sn2", "space_group": "Immm", "property": "relaxed structure and formation energy", "method": {"name": "r²SCAN", "program": "dft", "known_error": "On alloys and other crystals with few anions or none in our tests, it missed measured formation enthalpies by 0.05 eV per atom and volumes by 1.5% on average. Its competing phases and elements may have used any of our builds. Put on one zero, their energies agreed within 0.13 meV per atom in nine of ten, but about one magnetic run in fifty ended in another state."}, "notes": ["The values with spin–orbit coupling rest on a further run, with no atom moved. All the others leave it out.", "The hull is built from a list of measured and predicted phases of these elements, in the same method. Most of those were relaxed by a learned potential and then loosely by DFT, which in a few left the potential's cell as it was.", "In our tests the cohesive energies of 22 transition metals missed by 0.4 eV per atom on average, and a compound carries its elements' errors in proportion.", "The states at the Fermi level are averaged over about 0.1 eV.", "A label such as Pd1 counts that element's sites, in the structure's order.", "The formation energy is relative to hcp Y (ferromagnetic in r²SCAN, unlike the real metal; the moments lower that metal by about 40 meV per Y atom), fcc Pd (ferromagnetic in r²SCAN, unlike the real metal; the moments lower that metal by about 10 meV per Pd atom) and grey Sn.", "Our list of phases has no other structure of this formula, so none was compared.", "r²SCAN puts grey tin, the reference for Sn, about 0.1 eV per atom too far below white tin, the metal (against the real difference in Mehl et al., arXiv:2010.07168). So a metal's formation energy can be about 0.1 eV too high for each Sn atom, as our fit to measured intermetallics also finds, with a wide scatter. That changes its energy above the hull only where elemental Sn is a competing phase."], "caution": "Some of these results are doubtful; see the notes after them.", "structure": {"cell": {"a": 4.203, "b": 5.697, "c": 12.644}, "sites": [["Y", "2a", 0, 0, 0], ["Pd", "2d", 0.5, 0, 0.5], ["Pd", "8l", 0, 0.2412, 0.3859], ["Sn", "4j", 0.5, 0, 0.2867]], "relaxed_in": "r²SCAN", "before_relaxation": {"source": "a guess, made by putting other elements into a known structure and scaling its cell", "space_group": "Immm", "cell": {"a": 4.117, "b": 7.46, "c": 10.204}, "sites": [["Y", "2a", 0, 0, 0], ["Pd", "2d", 0.5, 0, 0.5], ["Pd", "8l", 0, 0.1936, 0.3525], ["Sn", "4j", 0.5, 0, 0.2526]]}}, "values": {"formation_energy_eV_per_atom": -0.661, "energy_above_hull_meV_per_atom": 54, "cohesive_energy_eV_per_atom": 4.55, "band_gap_eV": 0.0, "states_at_fermi_level_per_eV_per_atom": 0.4, "unenhanced_sommerfeld_coefficient_mJ_per_K2_per_mol_of_atoms": 0.95, "density_g_per_cm3": 9.42, "volume_Å3_per_atom": 18.92, "magnetic_order": "none", "formation_energy_with_spin_orbit_eV_per_atom": -0.656, "band_gap_with_spin_orbit_eV": 0.0, "states_at_fermi_level_with_spin_orbit_per_eV_per_atom": 0.4, "dimensions_of_bonding": 3, "is_polar": false, "nearest_neighbours_Å": {"Pd–Sn": 2.63, "Y–Pd": 2.85}, "neighbours": {"Y": "10 Pd (2 at 2.85 and 8 at 2.94 Å)", "Pd1": "2 Sn at 2.70 Å, 2 Y at 2.85 Å and 8 Pd at 2.90 Å", "Pd2": "3 Sn (1 at 2.63 and 2 at 2.81 Å), 5 Pd at 2.75 to 2.95 Å and 2 Y at 2.94 Å", "Sn": "7 Pd (2 at 2.63, 1 at 2.70 and 4 at 2.81 Å)"}, "shortest_distances_of_other_pairs_Å": {"Sn–Sn": 3.66, "Y–Sn": 3.92}, "lowest_mixture_of_other_formulas": [{"formula": "Pd2Sn", "space_group": "Pnma", "share_of_atoms": 0.5, "formation_energy_eV_per_atom": -0.528, "structure_is_from": "the Materials Project"}, {"formula": "YPd2Sn", "space_group": "P6_3/mmc", "share_of_atoms": 0.333, "formation_energy_eV_per_atom": -0.913, "structure_is_by_analogy": true}, {"formula": "YPd3", "space_group": "Pm-3m", "share_of_atoms": 0.167, "formation_energy_eV_per_atom": -0.883, "structure_is_from": "the Materials Project"}], "energy_above_that_mixture_meV_per_atom": 54}, "notes_on_the_results": {"notes": ["DFT reaches this structure both by itself and after a learned potential has taken the relaxation's first steps. No distortion of lower symmetry was looked for, except any that an order of spins or orbitals brings, so the crystal may be unstable against one.", "The crystal's relaxation moved far from the starting structure.", "The YPd₂Sn in the mixture lies 28 meV per atom below a measured form, which is in space group Fm-3m (COD 1523938).", "No lower state came from starting with parallel spins."]}, "run_times": {"relaxation_and_ground_state": ["The learned potential PET-MAD, first guess at the structure, which DFT may not use (8 atoms): 11 s on 4 vCPUs (AMD EPYC).", "r²SCAN single point, 6 runs (8 atoms): from 9 s (240 k-points, light settings) to 21 s (576 k-points) on 4 vCPUs (AMD EPYC), summing to 85 s.", "r²SCAN relaxation (8 atoms, 243 k-points, 4 steps): 9 s on 16 vCPUs (AMD EPYC).", "r²SCAN relaxation, 3 runs (8 atoms): from 8 s (120 k-points, 4 steps) to 21 s (96 k-points, 11 steps) on 4 vCPUs (AMD EPYC), summing to 48 s.", "r²SCAN single point with band energies (8 atoms, 320 k-points, bands at 249 k-points): 13 s on 16 vCPUs (AMD EPYC).", "r²SCAN single point with density of states (8 atoms, 135 k-points, 1,080-point k-mesh for the density of states): 26 s on 4 vCPUs (AMD EPYC).", "r²SCAN+SOC single point with density of states (8 atoms, 135 k-points, 1,080-point k-mesh for the density of states): 26 s on 16 vCPUs (AMD EPYC).", "Together these used 24 vCPU-minutes."]}}